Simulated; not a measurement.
{"property": "binding of a point defect to a dislocation", "host": "GaSb", "host_structure": "zinc-blende", "dislocation": "90° Shockley partial", "burgers_vector": "1/6⟨112⟩, 2.50 Å long", "line": "⟨110⟩", "glide_plane": "{111}", "core": "Ga core", "form": "glide set, with the double-period reconstruction", "defect": "interstitial Zn", "series": ["Interstitials at the 90° Shockley partial (Ga core; double period) in GaSb, by defect", "Interstitial Zn at the dislocations of GaSb, by dislocation"], "definition": "The defect's energy in the perfect crystal less that at its best place found at the core, each over the same cell without it, so that a positive value means attraction. The defect is defined by the atoms added and removed, and may take any shape. The main value has the Fermi level at the middle of each method's own gap, and on each side the charge that HSE06 makes stable there, among those found. The cores' own bands keep their filling.", "cell": "A periodic cell of 576 atoms, 17.3 Å long along the line, has two straight dislocations of opposite sign, joined by a ribbon of intrinsic stacking fault. Each lies 21 Å from the nearest other, and the cell was strained to cancel its mean stress, except along the line. The two cores are chemically unlike, and can carry opposite charges, which shifts each one's electrostatic potential. One dislocation takes the defect.", "method": "Plane-wave PAW DFT in our DFT code, at 0 K, with no vibrations or spin–orbit coupling. Every run has a cutoff of 330 eV (the middle of its fade, and below the program's default for many elements), with our DFT code's larger frozen core for Sb, and Gaussian smearing of 0.01 eV. r²SCAN relaxed the structures, at its own lattice. The values in HSE06 and a dielectric-dependent r²SCAN hybrid (6.4% exact exchange, which is 1/ε∞ in r²SCAN) are single points on those. Each supercell's energy follows our DFT code's search for lower electronic states, magnetic ones included. The reference is a perfect supercell of 576 atoms with the same length along the line. Forces are under 0.02 eV/Å, at the k-point (¼, ¼, ¼). Charged cells have Kumagai and Oba's correction, with r²SCAN's static permittivity (a mean of 16.8), and the two cells are aligned by the potential at the atoms farthest from the cores. A charge counts only where our own test finds its carriers bound to the defect, and not spread through the cell or along a core. A carrier that only a hybrid's own relaxation would trap is missed.", "search": "At the core the learned potential PET-MAD made 96 relaxations, from unlike hollows and other places and from random leaps. At each charge of the main search another learned potential relaxed 76 starts. In 88 more in all, the interstitial had changed places with a near atom. DFT relaxed 22 structures: the lowest of those, and at other charges its own lowest and some with a bond opened. The perfect crystal was searched likewise, with 11 in DFT.", "known_errors": "This kind of calculation missed its small check against measurements. In Si, r²SCAN binds neutral O 44% and neutral B 90% more strongly than measured, and neutral Au 53% more weakly, though measurements average over sites. A weaker check of sites, mostly against images of nitride alloys, passed with 9 of 10: in eight cases in GaN, AlN and diamond (four from one experiment) r²SCAN puts the solute on the observed side of the core, as its size alone would, and in GaN it picks the dislocation that gathers more Al, but not the one that gathers more Mg. Binding energies in other hosts, and the charge levels, are unchecked. In 15 repeats, a cell with 1.8 times the atoms changed r²SCAN's binding by 0.025 eV (3%) on average, and by up to 0.08 eV (20%) for a charged dopant in GaAs. In 5, a longer line changed it by 0.016 eV (1%) on average. In 29 random cases, two searches from different seeds, one twice as wide and neither with exchanges of atoms, gave main values within 0.05 eV in 25. For a vacancy and an interstitial in SiC they differed by 0.6 and 0.7 eV (19 and 66%). In 6 cases the energy at some charge differed by over 0.1 eV, so the other charges and the levels are less sure. On 67 bindings in 14 semiconductors, r²SCAN in VASP differed by 0.024 eV (2%) on average, and at most by 0.18 eV (43%), for Cu in InP. That leaves out five in which VASP ended in another spin state, and those in which it gave no value. In 58 tests of r²SCAN, PBEsol and RPBE on small cells, these settings gave forces within 0.5% of those at 600 eV with the default cores.", "doubts": ["Some of these results are doubtful; see the notes after them."], "charge": {"at_the_core": 0, "in_the_perfect_crystal": 0}, "binding_energy_eV": {"r²SCAN": 0.72, "HSE06": 0.79, "dielectric-dependent r²SCAN hybrid": 0.74}, "by_charge": {"+2": {"r²SCAN at the core": "3 Sb + 1 Ga at 2.58–2.79 Å, 0.0 μB", "r²SCAN in the perfect crystal": "4 Sb + 6 Ga at 2.72–3.14 Å, 0.0 μB, and metastable, as freeing carriers to a band gains 0.31 eV"}, "+1": {"r²SCAN at the core": "leaves electrons in a band", "r²SCAN in the perfect crystal": "4 Ga + 6 Sb at 2.73–3.11 Å, 1.0 μB, and metastable, as freeing carriers to a band gains 0.25 eV"}, "0": {"r²SCAN at the core": "4 Sb + 1 Ga at 2.64–2.91 Å, 0.0 μB", "r²SCAN in the perfect crystal": "4 Sb + 1 Ga at 2.57–2.72 Å, 0.0 μB", "binding_eV": {"r²SCAN": 0.72, "HSE06": 0.79}}, "−2": {"r²SCAN at the core": "changes the other dislocation's bonds, probably by passing carriers to it", "r²SCAN in the perfect crystal": "leaves electrons in a band"}}, "charge_levels": {"about": "Transitions between the charges that count, in eV above the perfect crystal's valence edge, so with no shallow, hydrogen-like ones. HSE06 has only the charges that r²SCAN makes stable in or near its gap, at the core or in the crystal. The core's are given only within the window in which the clean core stays neutral, as judged by the clean array's bands and by opening a bond to trap two carriers.", "r²SCAN": {"crystal's_gap": 0.42, "in_the_perfect_crystal": "none found", "window": [0.07, 0.37], "binding_eV_with_the_Fermi_level_at_the_window's_ends": [0.72]}, "HSE06": {"crystal's_gap": 0.78, "in_the_perfect_crystal": {"+2/0": 0.02}, "window": [0.1, 0.68], "at_the_core": {"+2/0": 0.33}, "binding_eV_with_the_Fermi_level_at_the_window's_ends": [1.25, 0.79]}}, "by_place": {"about": "r²SCAN's binding at each unlike place that it relaxed, with the charge +2 there and in the perfect crystal.", "columns": ["x from the core's middle (Å)", "y", "the clean site's volume (% over the crystal's)", "nearest atoms", "binding (eV)"], "rows": [[-0.1, 0.3, -0.3, "3 Sb + 1 Ga at 2.58–2.79 Å", 1.4], [-1.1, -2.1, "3 Ga + 2 Sb at 2.50–2.75 Å", 1.38], [1.0, -0.4, "3 Ga + 2 Sb at 2.48–2.77 Å", 1.37], [-1.6, -1.4, 2.3, "3 Ga + 2 Sb at 2.43–2.82 Å"], [-0.1, -3.4, 2.7, "4 Sb + 1 Ga at 2.63–2.76 Å"]]}, "structures_in_r²SCAN": {"about": "Of the main states. Atoms are given in Å from the guest, with z along the line, and at the core y normal to {111}. The crystal's nearest neighbours are 2.66 Å apart. An interstitial's clean site is the six nearest atoms of the clean cell. A Löwdin charge depends on its basis, and suits only a comparison of the two places.", "clean_core": {"period_ang": 8.67, "in_8.67_ang_of_line": {"rings_of_3_4_5_or_7_atoms": {"5": 4, "7": 8}, "atoms_without_their_four_usual_neighbours": {"Ga bonded to 1 Ga and 3 Sb": 4}}, "shortest_and_longest_bonds_ang": {"Ga–Sb": [2.61, 2.79], "Ga–Ga": [2.49, 2.5]}, "least_and_greatest_bond_angle_deg": [91, 135]}, "at_the_core": {"ang_from_the_core's_middle": 3.4, "side": "away from the extra half-plane (stretched)", "clean_site's_Voronoi_volume_percent_over_the_crystal's": 2.7, "nearest_atoms": "4 Sb + 1 Ga at 2.64–2.91 Å", "host_atoms_that_moved_over_0.3_bonds": 1, "Lowdin_charge_e": 1.17, "moment_added_to_the_cell_muB": 0.0, "atoms": ["Zn 0.00 0.00 0.00", "Sb 1.50 -0.82 -2.02", "Sb -2.50 -0.92 0.17", "Sb 1.50 -0.82 2.14", "Sb -0.64 2.65 -0.39", "Ga -1.19 1.50 2.19", "Ga 0.97 3.74 1.43", "Ga 0.37 0.04 -4.28", "Ga 1.45 -3.50 -2.04", "Ga -3.82 -0.03 -1.99", "Ga -2.44 -3.58 0.17", "Ga 1.44 -3.50 2.26", "Ga 0.40 0.00 4.41", "Ga -3.79 -0.05 2.38", "Ga 4.07 0.01 -1.98", "Ga -3.12 3.50 0.21", "Ga 4.12 -0.03 2.31"]}, "in_the_perfect_crystal": {"nearest_atoms": "4 Sb + 1 Ga at 2.57–2.72 Å", "host_atoms_that_moved_over_0.3_bonds": 1, "Lowdin_charge_e": 1.18, "moment_added_to_the_cell_muB": 0.0, "relaxation_volume_from_the_cell's_pressure_ang3": 15.6, "atoms": ["Zn 0.00 0.00 0.00", "Sb 1.21 -0.86 2.09", "Ga -1.24 0.88 -2.15", "Sb 1.22 -0.86 -2.27", "Sb -0.05 2.72 -0.09", "Sb -2.58 -0.86 -0.09", "Ga -0.06 0.04 4.22", "Ga 3.69 0.04 2.07", "Ga 1.19 -3.50 2.07", "Ga 2.44 3.61 -0.13", "Ga 3.70 0.05 -2.30", "Ga 1.19 -3.51 -2.30", "Ga -2.59 -3.51 -0.13", "Ga -1.33 3.61 2.05", "Ga -3.85 0.05 2.05", "Ga -0.01 0.01 -4.52", "Ga -1.32 3.69 -2.28", "Ga -3.92 0.01 -2.28"]}}, "notes_on_the_results": {"doubts": ["Our DFT code warned of gap_may_close in HSE06 and the dielectric-dependent r²SCAN hybrid."]}, "run_times": ["r²SCAN relaxation of the host alone in the dipole's cell, with a search for lower electronic states, in our DFT code (576 atoms): 64 s on one H100.", "a search of a defect's sites and shapes, with the learned potential PET-MAD, 2 runs (576 atoms): 293 to 408 s each on 16 vCPUs (AMD EPYC).", "r²SCAN relaxation of the defect in the dipole's cell, with a search for lower electronic states, in our DFT code, 22 runs (577 atoms): 63 to 221 s each on one H100.", "relaxations with a learned potential, and not DFT, 12 runs (577 atoms): 7 to 25 s each on one shared H100.", "r²SCAN relaxation of the host after the guest has left, in the dipole's cell, with a search for lower electronic states, in our DFT code, 2 runs (576 atoms): 89 to 104 s each on one H100.", "HSE06 single point of the defect in the dipole's cell, with a search for lower electronic states, in our DFT code, 2 runs (577 atoms): 143 s each on one H100.", "HSE06 single point of the host alone in the dipole's cell, with a search for lower electronic states, in our DFT code (576 atoms): 132 s on one H100.", "r²SCAN relaxation of carriers that the clean core traps, in the dipole's cell, with a search for lower electronic states, in our DFT code, 2 runs (576 atoms): 65 to 146 s each on one H100.", "HSE06 single point of carriers that the clean core traps, in the dipole's cell, with a search for lower electronic states, in our DFT code (576 atoms): 147 s on one H100.", "dielectric-dependent r²SCAN hybrid single point of the defect in the dipole's cell, with a search for lower electronic states, in our DFT code (577 atoms): 176 s on one H100.", "dielectric-dependent r²SCAN hybrid single point of the host alone in the dipole's cell, with a search for lower electronic states, in our DFT code (576 atoms): 180 s on one H100.", "r²SCAN relaxation of the host alone in the perfect supercell, with a search for lower electronic states, in our DFT code (576 atoms): 57 s on one H100.", "r²SCAN relaxation of the defect in the perfect supercell, with a search for lower electronic states, in our DFT code, 11 runs (577 atoms): 57 to 242 s each on one H100.", "HSE06 single point of the defect in the perfect supercell, with a search for lower electronic states, in our DFT code, 2 runs (577 atoms): 140 to 144 s each on one H100.", "HSE06 single point of the host alone in the perfect supercell, with a search for lower electronic states, in our DFT code (576 atoms): 136 s on one H100.", "dielectric-dependent r²SCAN hybrid single point of the defect in the perfect supercell, with a search for lower electronic states, in our DFT code (577 atoms): 174 s on one H100.", "dielectric-dependent r²SCAN hybrid single point of the host alone in the perfect supercell, with a search for lower electronic states, in our DFT code (576 atoms): 161 s on one H100."]}